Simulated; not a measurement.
{"formula": "Ca2YWO6", "space_group": "P2_1/c", "property": "Bader charges", "method": {"name": "r²SCAN+U (U = 3 eV on W), with Bader's analysis of the density", "program": "our DFT code", "known_error": "In our tests on over 100 crystals, our DFT code's and VASP's mean charges of an element differed by 0.01 e in the median, and by about 0.3 e at most, in perchlorates, where our DFT code's match a calculation with all the electrons."}, "notes": ["A Bader charge is not an oxidation state: in a salt it's usually smaller, and in an alloy it also counts how the atoms share the space.", "Our own script averages the atoms' charges, and gives any maximum of the density on a bond between two like atoms of a non-metal or metalloid to those atoms.", "The values leave out spin–orbit coupling.", "The remaining notes are on the crystal's structure and ground state.", "The gap in r²SCAN+U may be too narrow, but a U on Mo or W can also open a gap in a crystal that is really a metal.", "The magnetic orders were compared without spin–orbit coupling, which is strong on W, and can change which is lowest.", "r²SCAN+U can choose the wrong magnetic order, or give one to a crystal that really has none.", "A U can give moments to a compound with one d electron that really has none, as it does the metal SrVO₃, and VO₂, whose ions really pair."], "caution": "The crystal's structure or ground state is in some doubt; see the notes after the results.", "values": {"mean_charges_e": {"Ca": 1.6, "Y": 2.21, "W": 2.87, "O": -1.38}, "mean_basin_volumes_Å3": {"Ca": 11.9, "Y": 12.1, "W": 9.6, "O": 14.1}}, "structure": {"cell": {"a": 5.567, "b": 5.792, "c": 9.861, "beta": 125.2}, "sites": [["Ca", "4e", 0.2396, 0.056, 0.7505], ["Y", "2a", 0, 0, 0], ["W", "2d", 0.5, 0, 0.5], ["O", "4e", 0.1644, 0.1759, 0.4495], ["O", "4e", 0.2572, 0.7092, 0.4363], ["O", "4e", 0.3773, 0.0488, 0.2654]], "relaxed_in": "r²SCAN+U (U = 3 eV on W)", "starting_structure": "a calculated one from the Alexandria database"}, "ground_state": {"method": "r²SCAN+U", "program": "our DFT code", "energy_above_hull_meV_per_atom": 61, "magnetic_order": "ferromagnetic", "kind_of_order_is_decided_in_this_method": false}, "notes_on_the_results": {"notes": ["The remaining notes are on the crystal's structure and ground state.", "The lowest calculated mixture of competing phases rests on the fitted energy of W, with which that metal's compounds are usually off by 0.1 eV for each of its atoms, and seldom by over 0.3. Alloys and other metal-rich compounds of W are left out in r²SCAN+U, and one of them might lower the mixture.", "The magnetic order is undecided, since the lowest states are too close to rank with confidence.", "The gap depends on the order: in r²SCAN+U and on the same k-points, another state, with opposed spins and no net moment, has a gap that is 0.35 eV wider."]}, "run_times": {"this_property": ["Our DFT code, r²SCAN+U single point with Bader charges (20 atoms, 160 k-points, spin-polarised): 47 s on 16 vCPUs (AMD EPYC)."]}}